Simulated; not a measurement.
{"formula": "BeZnGe2As4", "space_group": "I-42m", "property": "point defect", "of": {"defect": "Be on Ge's site"}, "method": {"name": "r²SCAN supercell at one k-point, searched from several starting structures in PBEsol, corrected for its size, and set against HSE06's band edges", "program": "VASP 6.6.1, with our DFT code for the band edges and the permittivity, and pydefect 0.10.1 for the correction", "known_error": "This sort of defect wasn't checked systematically, but donors' levels deeper than 0.1 eV were 0.4 eV from measured ones on average, and anion vacancies' 0.6 eV; formation energies were 0.5 eV off for Schottky and Frenkel pairs, nearly all in halides, and a like calculation of neutral oxygen vacancies was 0.8 eV off; those tests had no host whose gap r²SCAN closes."}, "notes": ["Charges from 0 to −2 were calculated, in a supercell of 48 atoms whose images lie 10.3 Å apart. There, at one mean-value k-point, away from Γ, VASP relaxed eight defect structures with PBEsol, and then, with r²SCAN, the best at each charge that the defect held. A relaxation stops, often at its first step in the second functional, once it is predicted to gain under 4 meV more in the first or 8 meV in the second, and that gain is counted. One that runs out of steps may have up to 50 meV left. The size correction (after Kumagai and Oba) uses a static permittivity of 12.9 to 13.2 by axis, from our DFT code's perturbation theory with r²SCAN. That functional gives this crystal a direct gap of only 0.35 eV, so the permittivity is a rough one, from a coarse k-mesh that avoids the points of high symmetry.", "Only the nearest neighbours are listed, so longer bonds may be left out."], "caution": "The crystal's structure or ground state is in some doubt; see the notes after the results.", "values": {"host_band_gap_eV": 0.46, "stable_charges": [0, -1, -2], "further_charges_may_be_stable": true, "transition_levels": [{"charges": "0/-1", "above_valence_band_eV": 0.02, "below_conduction_band_eV": 0.44, "kind": "shallow acceptor"}, {"charges": "-1/-2", "above_valence_band_eV": 0.1, "below_conduction_band_eV": 0.36, "kind": "shallow acceptor"}], "formation_energy_with_fermi_level_at_valence_band_top_eV": {"0": 1.3, "-1": 1.32, "-2": 1.42}, "formation_energy_with_fermi_level_in_mid_gap_eV": 0.96, "growth_for_these_energies": {"favours_the_defect": "most", "chemical_potentials_from_elements_at_0_K_eV": {"Be": -0.28, "Ge": -0.24}, "in_equilibrium_with": ["the phases into which the crystal would decompose, in its place", "solid BeGeAs₂ from the Materials Project", "solid ZnGeAs₂ from the Materials Project", "solid Zn₃As₂ from the Materials Project", "solid ZnAs₂ from the Materials Project"]}, "opposite_growth": {"chemical_potentials_from_elements_at_0_K_eV": {"Be": -0.73, "Ge": 0.0}, "in_equilibrium_with": ["the phases into which the crystal would decompose, in its place", "solid BeGeAs₂ from the Materials Project", "solid GeAs from the Materials Project"], "adds_to_formation_energy_eV": 0.7}}, "structure": {"cell": {"a": 5.536, "c": 10.987}, "sites": [["Be", "2a", 0, 0, 0], ["Zn", "2b", 0, 0, 0.5], ["Ge", "4d", 0, 0.5, 0.25], ["As", "8i", 0.2367, 0.2367, 0.1157]], "relaxed_in": "r²SCAN", "starting_structure": "a calculated one from the Alexandria database"}, "ground_state": {"method": "r²SCAN", "program": "our DFT code", "energy_above_hull_meV_per_atom": 15, "magnetic_order": "none"}, "notes_on_the_results": {"notes": ["Aligned by the mean electrostatic potential, HSE06's valence-band top lies 0.20 eV below r²SCAN's, and its conduction-band bottom 0.17 eV above r²SCAN's, whose gap is 0.09 eV with the supercell's settings. Unless it is said below, a deep level stays put while those edges move, so its depth changes by that edge's shift.", "The level (0/−1) is shallow: no deeper state of its hole was found by a search that began in PBEsol, and a hydrogen-like model with a calculated band mass of 0.3 free-electron masses binds it by roughly 0.024 eV. The level (−1/−2) is shallow: no deeper state of its hole was found by a search that began in PBEsol, and a hydrogen-like model with a calculated band mass of 0.3 free-electron masses binds it by roughly 0.097 eV.", "At a charge of −2, it has 4 As at 2.29 Å, where Ge had 4 As at 2.45 Å.", "These energies put the crystal 15 meV per atom above its competing phases of other formulas, which is within the functional's error, so it is taken as level with them, which narrows the chemical potentials' range or fixes them.", "No run was made at a positive charge, since the search stops where PBEsol shows no level of the defect's own for more holes, so such a state isn't ruled out.", "The remaining notes are on the crystal's structure and ground state.", "In r²SCAN, a gap as narrow as this crystal's is often half the real one, or less."]}, "run_times": {"this_property": ["Our DFT code, r²SCAN single point, 2 runs (8 atoms): 6 s (75 k-points) and 9 s (245 k-points) on 4 vCPUs (AMD EPYC).", "Our DFT code, r²SCAN single point with band energies, 4 runs (8 atoms, 147 k-points): from 8 s (bands at 7 k-points) to 17 s (bands at 90 k-points) on 4 vCPUs (AMD EPYC), summing to 41 s.", "Our DFT code, HSE06 single point with band energies, 2 runs (8 atoms, 5×5×5 k-mesh, bands at 3 k-points): 78 to 80 s each on 16 vCPUs (AMD EPYC).", "Our DFT code, r²SCAN DFPT permittivity and Born charges with their ground state (8 atoms, 75 k-points): 11 min on 4 vCPUs (AMD EPYC).", "Our DFT code, r²SCAN DFPT Γ-point phonons with their ground state (8 atoms, 75 k-points): 7.8 min on 16 vCPUs (AMD EPYC).", "pydefect, finite-size charge corrections, 6 runs: 2 to 3 s each on 4 vCPUs, summing to 16 s.", "Its runs, timed or not, include those on the perfect crystal, and any on an element, but not those behind its hull of competing phases."]}}